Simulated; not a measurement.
{"formula": "CaZn2Cl6", "space_group": "C2/m", "property": "spin–orbit splittings at the band edges", "method": {"name": "r²SCAN with spin–orbit coupling", "program": "dft", "known_error": "In our tests on 11 semiconductors with no atom heavier than tellurium, r²SCAN's split-off energies were typically 5% under the measured ones (in Carrier and Wei, arXiv:cond-mat/0403409), while its gaps are usually too narrow, and its spin splittings have had only one test against measurement (Sakano et al., arXiv:1205.3005)."}, "notes": ["The bands, and so the gap, were made self-consistent with spin–orbit coupling, with no atom moved.", "The crystal has an inversion, which with time reversal keeps every level twofold, so no band's spins are split.", "Coordinates of k are in the reciprocal axes of the conventional cell.", "The remaining notes are on the crystal's structure and ground state.", "The gap of a halide in r²SCAN+rVV10 is typically 25 to 35% too narrow, by our tests."], "structure": {"cell": {"a": 12.382, "b": 3.82, "c": 9.94, "beta": 93.44}, "sites": [["Ca", "2a", 0, 0, 0], ["Zn", "4i", 0.2793, 0, 0.2859], ["Cl", "4i", 0.101, 0, 0.2466], ["Cl", "4i", 0.1586, 0, 0.6085], ["Cl", "4i", 0.3606, 0, 0.0785]], "relaxed_in": "r²SCAN+rVV10", "starting_structure": "a calculated one from the Alexandria database"}, "values": {"r²SCAN_gap_without_the_coupling_eV": 4.69, "r²SCAN_gap_with_the_coupling_eV": 4.69, "valence_top_at": "zone-boundary point k = (1, 0, 0)", "conduction_bottom_at": "Γ", "valence_spin_splitting_meV": 0, "valence_spin_splitting_coefficient_α_eV_Å": 0, "conduction_spin_splitting_meV": 0, "conduction_spin_splitting_coefficient_α_eV_Å": 0}, "ground_state": {"method": "r²SCAN+rVV10", "program": "dft", "energy_above_hull_meV_per_atom": 44, "magnetic_order": "none"}, "notes_on_the_results": {"notes": ["Without the coupling, neither edge is a threefold level that lies clear of the other bands, so no split-off energy is given."]}, "run_times": {"this_property": ["r²SCAN single point, 2 runs (9 atoms): 7 s (40 k-points) and 10 s (160 k-points) on 4 vCPUs.", "r²SCAN single point with band energies (9 atoms, 40 k-points, bands at 102 k-points): 10 s on 16 vCPUs (Intel Xeon).", "r²SCAN single point with band energies (9 atoms, 40 k-points, bands at 10 k-points): 4 s on 4 vCPUs (AMD EPYC).", "r²SCAN+SOC single point with band energies (9 atoms, 40 k-points, with a search for the band edges over many further k-points): 8 s on 16 vCPUs (AMD EPYC).", "Together these used 6.2 vCPU-minutes."]}}